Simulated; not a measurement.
{"formula": "CaRh4Ga2Si", "space_group": "R-3m", "property": "relaxed structure and formation energy", "method": {"name": "r²SCAN", "program": "dft", "known_error": "On alloys and other crystals with few anions or none in our tests, it missed measured formation enthalpies by 0.05 eV per atom and volumes by 1.5% on average. Its competing phases and elements may have used any of our builds. Put on one zero, their energies agreed within 0.13 meV per atom in nine of ten, but about one magnetic run in fifty ended in another state."}, "notes": ["A learned potential took the relaxation's first steps, and DFT finished it. No distortion of lower symmetry was looked for, except any that an order of spins or orbitals brings, so the crystal may be unstable against one.", "The hull is built from a list of measured and predicted phases of these elements, in the same method. Most of those were relaxed by a learned potential and then loosely by DFT, which in a few left the potential's cell as it was.", "In our tests the cohesive energies of 22 transition metals missed by 0.4 eV per atom on average, and a compound carries its elements' errors in proportion.", "The states at the Fermi level are averaged over about 0.1 eV.", "A label such as Rh1 counts that element's sites, in the structure's order.", "The formation energy is relative to fcc Ca, fcc Rh, α-Ga and diamond Si.", "Our list of phases has no other structure of this formula, so none was compared."], "structure": {"cell": {"a": 4.254, "c": 23.546}, "sites": [["Ca", "3a", 0, 0, 0], ["Rh", "6c", 0, 0, 0.1341], ["Rh", "6c", 0, 0, 0.4023], ["Ga", "6c", 0, 0, 0.2458], ["Si", "3b", 0, 0, 0.5]], "relaxed_in": "r²SCAN", "before_relaxation": {"source": "a calculated one from the Alexandria database", "space_group": "R-3m", "cell": {"a": 4.302, "c": 23.55}, "sites": [["Ca", "3a", 0, 0, 0], ["Rh", "6c", 0, 0, 0.134], ["Rh", "6c", 0, 0, 0.4013], ["Ga", "6c", 0, 0, 0.2471], ["Si", "3b", 0, 0, 0.5]]}}, "values": {"formation_energy_eV_per_atom": -0.713, "energy_above_hull_meV_per_atom": 105, "cohesive_energy_eV_per_atom": 4.99, "band_gap_eV": 0.0, "states_at_fermi_level_per_eV_per_atom": 0.29, "unenhanced_sommerfeld_coefficient_mJ_per_K2_per_mol_of_atoms": 0.69, "density_g_per_cm3": 8.36, "volume_Å3_per_atom": 15.38, "magnetic_order": "none", "dimensions_of_bonding": 3, "is_polar": false, "nearest_neighbours_Å": {"Rh–Si": 2.3, "Rh–Ga": 2.49, "Ca–Rh": 2.94}, "neighbours": {"Ca": "8 Rh (6 at 2.94 and 2 at 3.16 Å) and 6 Ga at 3.21 Å", "Rh1": "3 Si at 2.57 Å, 4 Ga (1 at 2.63 and 3 at 2.69 Å), 6 Rh at 2.90 Å and 1 Ca at 3.16 Å", "Rh2": "1 Si at 2.30 Å, 3 Ga at 2.49 Å, 3 Rh at 2.90 Å and 3 Ca at 2.94 Å", "Ga": "7 Rh (3 at 2.49, 1 at 2.63 and 3 at 2.69 Å), 3 Si at 3.08 Å and 3 Ca at 3.21 Å", "Si": "8 Rh (2 at 2.30 and 6 at 2.57 Å) [cube]"}, "lowest_mixture_of_other_formulas": [{"formula": "Ca5Rh19Si12", "space_group": "P-62m", "share_of_atoms": 0.375, "formation_energy_eV_per_atom": -0.978, "structure_is_by_analogy": true}, {"formula": "RhGa", "space_group": "Pm-3m", "share_of_atoms": 0.26, "formation_energy_eV_per_atom": -0.727, "structure_is_from": "the Materials Project"}, {"formula": "Ca2Rh5Ga3", "space_group": "R-3m", "share_of_atoms": 0.26, "formation_energy_eV_per_atom": -0.695, "structure_is_by_analogy": true}, {"formula": "CaRh2Ga2", "space_group": "I4/mmm", "share_of_atoms": 0.104, "formation_energy_eV_per_atom": -0.777, "structure_is_from": "OQMD"}], "energy_above_that_mixture_meV_per_atom": 105}, "notes_on_the_results": {"notes": ["No lower state came from starting with parallel spins."]}, "run_times": {"relaxation_and_ground_state": ["The learned potential PET-MAD, first guess at the structure, which DFT may not use (8 atoms): 14 s on 4 vCPUs (AMD EPYC).", "r²SCAN single point, 5 runs (8 atoms): from 7 s (256 k-points, light settings) to 16 s (864 k-points) on 4 vCPUs (Intel Xeon), summing to 53 s.", "r²SCAN relaxation (8 atoms, 392 k-points, 6 steps): 7 s on 16 vCPUs (AMD EPYC).", "r²SCAN single point with band energies (8 atoms, 400 k-points, bands at 213 k-points): 9 s on 16 vCPUs (AMD EPYC).", "Together these used 8.7 vCPU-minutes."]}}